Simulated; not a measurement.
{"formula": "CaGa2O4", "space_group": "Pna2_1", "property": "point defect", "of": {"defect": "O vacancy", "site": ["O", "4a", 0.0921, 0.1338, 0.5157]}, "method": {"name": "HSE06 supercell at one k-point, with the atoms held where r²SCAN left them after a search in PBEsol, and corrected for its size", "program": "VASP 6.6.1, with our DFT code for the band gap and the permittivities, and pydefect 0.10.1 for the correction", "known_error": "Seven anion vacancies' levels were 0.5 eV from measured ones on average."}, "notes": ["The remaining notes are on the crystal's structure and ground state.", "The gap in r²SCAN is typically 20 to 30% too narrow, by our tests."], "caution": "Some of these results are doubtful; see the notes after them.", "values": {"host_band_gap_eV": 4.87, "stable_charges": [2, 0], "further_charges_may_be_stable": true, "transition_levels": [{"charges": "+2/0", "above_valence_band_eV": 3.05, "below_conduction_band_eV": 1.82}]}, "structure": {"cell": {"a": 10.329, "b": 7.727, "c": 9.133}, "sites": [["Ca", "4a", 0.1144, 0.0027, 0], ["Ca", "4a", 0.1796, 0.4933, 0.0482], ["Ga", "4a", 0.094, 0.6853, 0.6717], ["Ga", "4a", 0.1166, 0.2838, 0.6729], ["Ga", "4a", 0.129, 0.6917, 0.3448], ["Ga", "4a", 0.1517, 0.2399, 0.3458], ["O", "4a", 0.0314, 0.4764, 0.6081], ["O", "4a", 0.0423, 0.2404, 0.8529], ["O", "4a", 0.047, 0.1729, 0.1944], ["O", "4a", 0.0921, 0.1338, 0.5157], ["O", "4a", 0.1798, 0.6578, 0.8443], ["O", "4a", 0.1974, 0.4706, 0.3193], ["O", "4a", 0.2058, 0.7455, 0.5223], ["O", "4a", 0.2037, 0.7946, 0.1789]], "relaxed_in": "r²SCAN", "starting_structure": "a measured one from the Crystallography Open Database"}, "ground_state": {"method": "r²SCAN", "program": "our DFT code", "energy_above_hull_meV_per_atom": 0, "magnetic_order": "none"}, "notes_on_the_results": {"notes": ["Charges from +2 to 0 were calculated, in a supercell of 112 atoms whose images lie 12.0 Å apart. There, at one mean-value k-point, away from Γ, VASP relaxed nine defect structures with PBEsol, and then, with r²SCAN, the best at each charge that the defect held. A relaxation stops, often at its first step in the second functional, once it is predicted to gain under 4 meV more in the first or 8 meV in the second, and that gain is counted. One that runs out of steps may have up to 50 meV left. The size correction (after Kumagai and Oba) uses a static permittivity of 10.7 to 12.6 by axis. Of three sites it is on the one that is lowest at a charge of +2, by 0.28 and 0.39 eV in PBEsol. Its other charges were started only there, and on another site its levels may differ. Of the eight sites that O has, only three were calculated.", "VASP then ran HSE06 on three of the defect's structures and on the perfect cell, with the atoms held. Those are the states that were stable in r²SCAN or might become so, and the hybrid hasn't tested any other charge. The valence-band top is the perfect cell's highest level, moved by r²SCAN's step from its k-point to the true top, and the gap of 4.9 eV is HSE06's by our DFT code.", "As the Fermi level rises through the gap, the defect's charge goes from +2 to 0. (+2/0) lies 3.05 eV above the valence-band top and 1.82 eV below the conduction-band bottom. It takes more than one electron at once (negative U), and there the charge +1 lies 0.52 eV higher. No negative state was found to be stable in the gap.", "Counting from the valence-band top, the study from r²SCAN's energies, in the same gap, has (+2/0) at 2.95 eV.", "At a charge of +2, its 2 nearest Ga (at first 1.86 Å away) move by 0.2 to 0.8 Å outwards. At a charge of 0, its 2 nearest Ga (at first 1.86 Å away) move about 0.25 Å inwards.", "No run was made at a negative charge, since the search stops where PBEsol shows no level of the defect's own for more electrons, so such a state isn't ruled out.", "HSE06 often makes so wide a gap too narrow, by a few tenths of an eV or, in the widest, by over 2 eV, so levels may lie further from one edge or both than is given, and one just inside the true gap may be missed."]}, "run_times": {"this_property": ["Our DFT code, r²SCAN single point (56 atoms, 3×3×3 k-mesh): 32 s on 4 vCPUs (AMD EPYC 9R05).", "Our DFT code, HSE06 single point (56 atoms, 8 k-points): 94 s on 32 vCPUs (AMD EPYC).", "Our DFT code, r²SCAN single point with band energies (56 atoms, 36 k-points, bands at 4 k-points): 30 s on 16 vCPUs (Intel Xeon).", "Our DFT code, r²SCAN DFPT Γ-point phonons, permittivity and Born charges with their ground state (56 atoms, 3×3×3 k-mesh, further k-points of its own for the field's response): 15 min on 16 vCPUs (Intel Xeon).", "pydefect, finite-size charge corrections, 10 runs: 2 to 3 s each on 4 vCPUs, summing to 23 s.", "Its runs, timed or not, include those on the perfect crystal, and the semilocal search for the defect's structures."]}}